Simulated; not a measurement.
{"formula": "Cs2NaAlBi2", "space_group": "Ibam", "property": "effective masses", "method": {"name": "r²SCAN+rVV10 without spin–orbit coupling or phonons, as the bare bands' conductivity masses, averaged over each edge's carriers at 300 K", "program": "The DFT code and BoltzTraP2 26.3.1", "known_error": "In our tests on two lead chalcogenides, of whose gaps spin–orbit coupling takes much, masses without it were about four times the measured ones or more."}, "notes": ["A carrier's mass is the harmonic mean over directions.", "The distance to the next band is the least at one k-point, among the states within 0.1 eV of the edge.", "Coordinates of k are in the reciprocal axes of the conventional cell.", "The remaining notes are on the crystal's structure and ground state.", "The ground state's two gaps alone don't show whether spin–orbit coupling has inverted the bands.", "Without spin–orbit coupling, the gap in r²SCAN+rVV10 of a compound of Pb, Bi or Po can be far wider than the real one, as it is in PbTe and Bi₂Te₃.", "With spin–orbit coupling a gap in r²SCAN+rVV10 is usually too narrow, unless the bands are inverted, so it needn't be nearer the real one than the gap without."], "caution": "Some of these results are doubtful; see the notes after them.", "structure": {"cell": {"a": 7.435, "b": 17.159, "c": 7.236}, "sites": [["Cs", "8j", 0.2298, 0.1711, 0], ["Na", "4a", 0, 0, 0.25], ["Al", "4b", 0.5, 0, 0.25], ["Bi", "8j", 0.2071, 0.4096, 0]], "relaxed_in": "r²SCAN+rVV10", "starting_structure": "a calculated one from the Open Quantum Materials Database"}, "values": {"electron_mass_mₑ": 0.13, "electron_masses_by_direction_mₑ": {"along c": 0.11, "along a": 0.13, "along b": 0.16}, "electron_density_of_states_mass_mₑ": 0.13, "effective_density_of_conduction_states_at_300_K_per_cm3": 1.1e+18, "conduction_bottom_at": "Γ", "distance_to_the_next_conduction_band_eV": 0.23, "hole_mass_mₑ": 1.3, "hole_masses_by_direction_mₑ": {"along a": 0.72, "along c": 1.3, "along b": 5.1}, "hole_density_of_states_mass_mₑ": 3.7, "effective_density_of_valence_states_at_300_K_per_cm3": 1.8e+20, "valence_top_at": "near k = (0.33, 0, 0)", "distance_to_the_next_valence_band_eV": 0.0}, "ground_state": {"method": "r²SCAN+rVV10", "program": "dft", "energy_above_hull_meV_per_atom": 0, "magnetic_order": "none"}, "notes_on_the_results": {"notes": ["Spin–orbit coupling, which is left out, takes much of HSE06's gap, so the real masses may be far from these, and even several times lighter.", "HSE06 puts the valence top at zone-boundary point k = (0, 1, 0), so the holes' masses may differ from these."]}, "run_times": {"this_property": ["r²SCAN+rVV10 single point with band energies, 6 runs (12 atoms, 24 k-points): from 5 s (bands at 26 k-points) to 40 s (bands at 172 k-points) on 16 vCPUs, summing to 2.1 min.", "r²SCAN+rVV10 single point with band energies (12 atoms, 24 k-points, bands at 1 k-point): 12 s on 4 vCPUs (Intel Xeon).", "BoltzTraP2, band interpolation and Boltzmann transport (12 atoms, 6 bands, 668 irreducible k-points): 12 s on 4 vCPUs (AMD EPYC).", "Together these used 35 vCPU-minutes."]}}